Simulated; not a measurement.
{"formula": "Ag2GeS3", "space_group": "Imm2", "property": "Bader charges", "method": {"name": "r²SCAN, with Bader's analysis of the density", "program": "our DFT code", "known_error": "In our tests on over 100 crystals, our DFT code's and VASP's mean charges of an element differed by 0.01 e in the median, and by about 0.3 e at most, in perchlorates, where our DFT code's match a calculation with all the electrons."}, "notes": ["A Bader charge is not an oxidation state: in a salt it's usually smaller, and in an alloy it also counts how the atoms share the space.", "Our own script averages the atoms' charges, and gives any maximum of the density on a bond between two like atoms of a non-metal or metalloid to those atoms.", "The remaining notes are on the crystal's structure and ground state.", "r²SCAN puts Cu's and Ag's filled d levels too high, so such a compound's gap is typically 0.6 to 1.1 eV too narrow, and can close."], "caution": "The crystal's structure or ground state is in some doubt; see the notes after the results.", "structure": {"cell": {"a": 3.761, "b": 11.754, "c": 6.039}, "sites": [["Ag", "4d", 0, 0.342, 0], ["Ge", "2a", 0, 0, 0.028], ["S", "2b", 0, 0.5, 0.2902], ["S", "4d", 0, 0.1575, 0.2161]], "relaxed_in": "r²SCAN", "starting_structure": "a calculated one from the Alexandria database"}, "values": {"mean_charges_e": {"Ag": 0.45, "Ge": 1.37, "S": -0.76}, "mean_basin_volumes_Å3": {"Ag": 21.8, "Ge": 13.7, "S": 25.4}}, "ground_state": {"method": "r²SCAN", "program": "our DFT code", "energy_above_hull_meV_per_atom": 28, "magnetic_order": "none"}, "notes_on_the_results": {"notes": ["The remaining notes are on the crystal's structure and ground state.", "The crystal lies 28 meV per atom above another structure of this formula, one from our own calculations in space group Cc.", "Another structure of this formula, one from the Materials Project in space group Cmc2_1, lies 22 meV per atom below the crystal."]}, "run_times": {"this_property": ["Our DFT code, r²SCAN single point with Bader charges (6 atoms, 288 k-points): 13 s on 4 vCPUs (AMD EPYC)."]}}